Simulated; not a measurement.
{"formula": "C20H26N4O6", "space_group": "P-1", "property": "effective masses", "method": {"name": "r²SCAN+rVV10 without spin–orbit coupling or phonons, as the bare bands' conductivity masses, averaged over each edge's carriers at 300 K", "program": "The DFT code and BoltzTraP2 26.3.1"}, "notes": ["A carrier's mass is the harmonic mean over directions.", "The distance to the next band is the least at one k-point, among the states within 0.1 eV of the edge.", "A density-of-states mass gives the effective density of states at 300 K, and can lie under the conductivity mass where a band isn't parabolic.", "Values are capped at 50 mₑ. A heavier mass is only rough, and the interpolation's noise can make it far too light.", "Coordinates of k are in the reciprocal axes of the conventional cell.", "The remaining notes are on the crystal's structure and ground state.", "In a crystal of molecules, the gap in r²SCAN+rVV10 was typically 35 to 45% narrower than by G₀W₀ in our tests."], "caution": "Some of these results are doubtful; see the notes after them.", "structure": {"cell": {"a": 5.017, "b": 5.311, "c": 18.057, "alpha": 95.81, "beta": 97.57, "gamma": 91.71}, "sites": [["C", "2i", 0.0453, 0.133, 0.348], ["C", "2i", 0.1183, 0.8466, 0.5878], ["C", "2i", 0.1441, 0.2952, 0.8184], ["C", "2i", 0.1803, 0.1299, 0.8731], ["C", "2i", 0.2904, 0.6183, 0.5798], ["C", "2i", 0.31, 0.2811, 0.7625], ["C", "2i", 0.3825, 0.9557, 0.8706], ["C", "2i", 0.414, 0.6128, 0.5069], ["C", "2i", 0.4638, 0.0475, 0.1883], ["C", "2i", 0.443, 0.7755, 0.9276], ["H", "2i", -0.0233, 0.8531, 0.5365], ["H", "2i", -0.0098, 0.4338, 0.818], ["H", "2i", 0.0557, 0.1391, 0.918], ["H", "2i", 0.0534, 0.7573, 0.9508], ["H", "2i", 0.1672, 0.4447, 0.5802], ["H", "2i", 0.3149, 0.9236, 0.3076], ["H", "2i", 0.2829, 0.5833, 0.0038], ["H", "2i", 0.2441, 1.0217, 0.5931], ["H", "2i", 0.2545, 0.6157, 0.4593], ["H", "2i", 0.2854, 0.4086, 0.7191], ["H", "2i", 0.3083, 0.1831, 0.1942], ["H", "2i", 0.4495, 0.6238, 0.6278], ["H", "2i", 0.465, 0.2111, 0.4921], ["O", "2i", 0.032, 0.2728, 0.2981], ["O", "2i", 0.2071, 0.9409, 0.3523], ["O", "2i", 0.3307, 0.3164, 0.0627], ["N", "2i", 0.2481, 0.7196, 0.9678], ["N", "2i", 0.4994, 0.8889, 0.2409]], "relaxed_in": "r²SCAN+rVV10", "starting_structure": "a measured one from the Crystallography Open Database"}, "values": {"electron_mass_mₑ": 3.0, "electron_masses_by_direction_mₑ": {"at 5° from b": 1.1, "at 6° from a": 10, "normal to the ab plane": "over 50"}, "electron_density_of_states_mass_mₑ": 3.7, "effective_density_of_conduction_states_at_300_K_per_cm3": 1.8e+20, "conduction_bottom_at": "zone-boundary point k = (0, 0.5, −0.5)", "distance_to_the_next_conduction_band_eV": 0.1, "hole_mass_mₑ": 47, "hole_masses_by_direction_mₑ": {"along [1−10]": 19, "at 4° from [110]": "over 50", "normal to the ab plane": "over 50"}, "hole_density_of_states_mass_mₑ": 18, "effective_density_of_valence_states_at_300_K_per_cm3": 1.9e+21, "valence_top_at": "near k = (−0.06, 0.04, 0.22)", "distance_to_the_next_valence_band_eV": 0.01}, "ground_state": {"method": "r²SCAN+rVV10", "program": "dft", "energy_above_hull_meV_per_atom": 139, "magnetic_order": "none"}, "notes_on_the_results": {"notes": ["Electrons, whose edge lies at the zone-boundary point k = (0, 0.5, −0.5): 1.10 mₑ at 5° from b, 10.4 at 6° from a and 52000 normal to the ab plane, with a harmonic mean of 2.98. Their density-of-states mass, with all bands and valleys, is 3.69 mₑ. At the edge's own wavevector, the next band lies 0.12 eV higher. Among the states within 0.1 eV of the edge, that vertical distance falls to about 0.10 eV.", "Holes, whose edge lies at a point near k = (−0.06, 0.04, 0.22): 19.1 mₑ along [1−10], 87 at 4° from [110] and 2300 normal to the ab plane, with a harmonic mean of 46.7. Their density-of-states mass, with all bands and valleys, is 17.6 mₑ. At the edge's own wavevector, the next band lies 0.05 eV lower. Among the states within 0.1 eV of the edge, that vertical distance falls to about 0.01 eV.", "The remaining notes are on the crystal's structure and ground state.", "Its volume ends 7% smaller than in the measured structure from which it began. The calculation leaves out thermal and zero-point expansion."], "on_the_method": {"known_error": "We have no test on crystals of molecules or on bands as narrow as its holes', whose masses depend strongly on the functional, and whose real carriers often hop as small polarons."}}, "run_times": {"this_property": ["r²SCAN+rVV10 single point with band energies, 6 runs (56 atoms, 24 k-points): from 4 s (bands at 2 k-points) to 58 s (bands at 320 k-points) on 16 vCPUs, summing to 2.6 min.", "BoltzTraP2, band interpolation and Boltzmann transport (56 atoms, 4 bands, 524 irreducible k-points): 4 s on 4 vCPUs (Intel Xeon).", "Together these used 42 vCPU-minutes."]}}